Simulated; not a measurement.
{"formula": "Ta3GeC2", "space_group": "P6_3/mmc", "property": "orbital make-up of the electronic states", "method": {"name": "r²SCAN, with Löwdin's projections of the states", "program": "our DFT code", "known_error": "In our tests on 61 crystals, our DFT code and VASP agreed within 0.05 eV on a centre and 1 point on a share nine times in ten, but another choice of orbitals often changes a share by 10 to 60% of itself, and typically moves a centre by 0.1 eV, or by 0.3 for an early metal's d and 0.7 for a metal's p."}, "notes": ["Our DFT code projects the states on free atoms' orbitals, made orthogonal by Löwdin's method, and our own script averages over energy, so counts and shares are approximate.", "A shell's centre is the mean energy of the middle 80% of its filled states, over all its element's atoms, and its marks are the means around their 10% and 90% points. Its count includes its share of the bonds, so a formally empty shell has one too.", "Energies are from the Fermi level, and states are counted down to −17 eV. A shell may have gaps between its marks, so its centre is a mean and needn't be a level. Weight in a distant band can pull a mark far out, and the centre too.", "Densities of states are of both spins, and are converged to about 5%, except beside narrow peaks and in dips. Those at the Fermi level are averaged over about 0.1 eV, so beside a steep edge they take in its tail.", "The rest of the states lies in shells that aren't named, such as most elements' outer s, or in no orbital, as between the atoms. Most metals' empty p shells aren't projected on, so their neighbours' counts and shares take in part of that weight.", "These states are calculated without spin–orbit coupling, which would split Ta 5d."], "values": {"filled_shells": {"Ta 5d": {"electrons_per_atom": 3.9, "centre_eV": -4.34, "lower_mark_eV": null, "upper_mark_eV": -0.8}, "Ge 4s": {"electrons_per_atom": 1.4, "centre_eV": -9.53, "lower_mark_eV": -11.6, "upper_mark_eV": -4.7}, "Ge 4p": {"electrons_per_atom": 2.8, "centre_eV": -4.15, "lower_mark_eV": -8.2, "upper_mark_eV": -1.6}, "C 2p": {"electrons_per_atom": 3.3, "centre_eV": -5.29, "lower_mark_eV": -7.3, "upper_mark_eV": -2.9}}, "states_at_the_fermi_level_per_eV_per_atom": 0.36, "mean_states_per_eV_per_atom_in_ranges_from_the_fermi_level": {"−1.5 to 0 eV": 0.31, "−0.3 to 0 eV": 0.35, "0 to 0.3 eV": 0.42, "0 to 1.5 eV": 0.5}, "shares_at_the_fermi_level_percent": {"Ta 5d": 72, "Ge 4p": 12, "C 2p": 9, "Ge 4s": 3, "the rest": 4}, "states_at_the_fermi_level_per_eV_per_atom_of_its_element": {"Ta 5d": 0.51, "Ge 4s": 0.062, "Ge 4p": 0.25, "C 2p": 0.1}}, "structure": {"cell": {"a": 3.147, "c": 18.294}, "sites": [["Ta", "2a", 0, 0, 0], ["Ta", "4f", "1/3", "2/3", 0.1374], ["Ge", "2b", 0, 0, 0.25], ["C", "4f", "1/3", "2/3", 0.5711]], "relaxed_in": "r²SCAN", "starting_structure": "a calculated one, made by putting other elements into a structure from the Materials Project or the Crystallography Open Database and relaxing it with the learned potential PET-OMat"}, "ground_state": {"method": "r²SCAN", "program": "our DFT code", "energy_above_hull_meV_per_atom": 43, "magnetic_order": "none"}, "notes_on_the_results": {"notes": ["Part of Ta 5d lies far down, among the s bands, which pull its lower mark down to −10.0 eV, so that isn't given as a value.", "Within 1.5 eV of the Fermi level the density of states, per eV and atom and averaged over about 0.1 eV, is highest (0.57) at +0.35 eV. Within 1.5 eV of the Fermi level it is lowest (0.25) at −1.20 eV."]}, "run_times": {"this_property": ["Our DFT code, r²SCAN single point with density of states (12 atoms, 507 k-points, 2,304-point k-mesh for the density of states): 12 s on 16 vCPUs (AMD EPYC)."]}}